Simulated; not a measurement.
{"material": "amorphous TiO₂", "defect": "F in place of O", "method": "These results are calculated by density functional theory, in the hybrid HSE06 unless a key names another functional. The film is modelled by 6 periodic cells, with no surface, which were chosen from 8 for a low energy and a wide gap. First the learned potential PET-MAD-S 1.6 quenched them from the melt at about 50 K/ps, with springs to keep hot anions from pairing. r²SCAN then aged each by keeping whichever of over 100 local disturbances lowered it, and r²SCAN+rVV10 relaxed it to zero stress. Plain r²SCAN then relaxed its atoms once more. Each site is a random O atom of a cell. The film only relaxes about the defect, and isn't melted or annealed with it, so an impurity that was there during growth may be bonded otherwise. Our plane-wave PAW DFT code relaxed each charge at fixed volume and spin, first in r²SCAN (500 eV) from distorted starts and from the neighbouring charges' structures, and then in HSE06 (450 eV) from the best of those, at Γ. Spin–orbit coupling and zero-point motion are left out. Charged cells have Kumagai and Oba's correction, and vertical levels that of Gake et al., both in our own code, with the film's dielectric constants from perturbation theory in r²SCAN, at Γ in one to three of its cells.", "known_error": "In our tests, mostly on vacancies, H and main-group guests in oxides and nitrides, a site's thermodynamic level in HSE06 moved by 0.05 eV in VASP at the same structures (root mean square), by 0.2 in a cell four times as large, and by 0.2 with 60% more starts, which moved a mean of six sites by 0.1. Most hardly moved, and a few by 1 eV or more. Those starts moved HSE06's vertical levels by 0.4 eV, and formation energies in both HSE06 and r²SCAN by 0.2, apart from two sites in Si₃N₄. Where we compared them, HSE06's gaps of such cells lay from about 1.5 eV under measured ones (SiO₂ and AlN) to about 1 over (Nb₂O₅), so whether a level near an edge is in a real film's gap isn't settled.", "check_against_measurements": "In HSE06, eleven vertical levels in amorphous oxides were 0.9 eV from measured absorption, photoemission and detrapping energies (root mean square), which misses our bar of 0.6, though an absorption also has the attraction that these leave out. The error in a change was 1.2 eV, against 2.1 for predicting none. HSE06's thermodynamic levels in two silicate glasses failed against redox potentials in melts: under 80% of pairs were in order, and changes were worse than predicting none. A melt compensates each charge and these cells don't, and the errors follow the defect's charge, by about 1 eV for each unit.", "definitions": "A level is the Fermi level at which two relaxed charges are equal in energy, whatever barrier lies between them. A vertical level keeps the atoms of its first charge, and has no attraction between electron and hole. Each method's edges are its own highest filled and lowest empty levels of the same cell with nothing added. They can be tail states, and they and the film's own traps can lie on the miscoordinated atoms that a fast quench leaves. U is the level at which a charge gains an electron less that at which it loses one. It is given only at sites where every carrier is on or beside the defect, so its mean needn't be the difference of the mean levels. A carrier counts as spread if under about half of it lies in a sphere of 15 atoms' volume. So small a cell can't hold a shallow, hydrogen-like state. A state with no unpaired electron is spin-restricted. Each method has its own state of each charge, which is the lowest that it found, except that one with a spread carrier has to be 0.7 eV lower to count, and one with a carrier trapped elsewhere 0.5 eV. Charges that weren't tried can be lower, as the film itself can trap further carriers. A bond is any contact within 0.45 Å of the covalent radii's sum that no third atom bridges at over 80°. Formation energies have the Fermi level at the method's own valence edge, and exchange atoms with F₂ molecules and O₂ molecules. They leave out what the glass itself gained, where undoing the defect shows a gain.", "charges_tried": ["+1", "0", "−1"], "sites": 6, "levels": [{"charges": "+1/0", "above_valence_edge_in_hse06_ev": {"mean": 3.59, "standard_deviation": 0.24, "sites": 6}, "below_conduction_edge_in_hse06_ev": {"mean": 0.65, "standard_deviation": 0.21, "sites": 6}, "above_valence_edge_by_site_in_hse06_ev": [3.88, 3.79, 3.63, 3.57, 3.44, 3.21], "above_valence_edge_in_r2scan_ev": {"mean": 2.87, "standard_deviation": 0.17, "sites": 6}, "notes_on_hse06": ["At all 6 sites the spin changes on the atoms beside the F, and hardly on the F itself."]}, {"charges": "0/−1", "above_valence_edge_in_hse06_ev": {"mean": 3.59, "standard_deviation": 0.16, "sites": 6}, "below_conduction_edge_in_hse06_ev": {"mean": 0.65, "standard_deviation": 0.18, "sites": 6}, "above_valence_edge_by_site_in_hse06_ev": [3.3, 3.75, 3.59, 3.56, 3.64, 3.71], "above_valence_edge_where_all_carriers_are_on_or_beside_the_defect_in_hse06_ev": {"mean": 3.73, "standard_deviation": 0.03, "sites": 2}, "above_valence_edge_in_r2scan_ev": {"mean": 2.88, "standard_deviation": 0.13, "sites": 6}, "notes_on_hse06": ["At 4 of the 6 sites a carrier lies mainly on the film's atoms beyond the defect's first neighbours at charge −1, in a trap that the film has anyway or that the defect made.", "At 2 of the 6 sites the spin changes on the atoms beside the F, and hardly on the F itself."]}, {"charges": "+1/−1", "above_valence_edge_in_hse06_ev": {"mean": 3.59, "standard_deviation": 0.1, "sites": 6}, "below_conduction_edge_in_hse06_ev": {"mean": 0.65, "standard_deviation": 0.08, "sites": 6}, "above_valence_edge_by_site_in_hse06_ev": [3.59, 3.77, 3.61, 3.57, 3.54, 3.46], "above_valence_edge_where_all_carriers_are_on_or_beside_the_defect_in_hse06_ev": {"mean": 3.61, "standard_deviation": 0.22, "sites": 2}, "above_valence_edge_in_r2scan_ev": {"mean": 2.88, "standard_deviation": 0.07, "sites": 6}, "notes_on_hse06": ["At 4 of the 6 sites a carrier lies mainly on the film's atoms beyond the defect's first neighbours at charge −1, in a trap that the film has anyway or that the defect made."]}], "vertical_levels": [{"from_charge": "0", "to_charge": "+1", "above_valence_edge_in_hse06_ev": {"mean": 2.45, "standard_deviation": 0.2, "sites": 6}, "below_conduction_edge_in_hse06_ev": {"mean": 1.79, "standard_deviation": 0.19, "sites": 6}, "above_valence_edge_by_site_in_hse06_ev": [2.72, 2.38, 2.3, 2.65, 2.44, 2.2]}, {"from_charge": "−1", "to_charge": "0", "above_valence_edge_in_hse06_ev": {"mean": 2.65, "standard_deviation": 0.01, "sites": 2}, "below_conduction_edge_in_hse06_ev": {"mean": 1.58, "standard_deviation": 0.05, "sites": 2}, "above_valence_edge_by_site_in_hse06_ev": [null, 2.66, null, null, null, 2.65], "notes_on_hse06": ["At 4 of the 6 sites there is no value, as a carrier lay away from the defect, the orbital nearest the gap wasn't the defect's, the changed state wasn't found on it, or a calculation failed. The mean leaves such sites out."]}], "u_by_charge_in_hse06_ev": {"0": {"mean": 0.23, "standard_deviation": 0.39, "sites": 2}}, "states_in_hse06": [{"charge": "+1", "sites_where_it_is_the_lowest_of_the_charges_tried_somewhere_in_the_gap": 6, "sites_by_unpaired_electrons": {"0": 6}, "bonds_of_the_added_F": {"Ti": {"mean_number": 2.0, "mean_length_angstrom": 2.01}}, "formation_energy_in_hse06_ev": {"mean": -4.08, "standard_deviation": 0.19, "sites": 6}, "formation_energy_in_r2scan_ev": {"mean": -3.23, "standard_deviation": 0.21, "sites": 6}}, {"charge": "0", "sites_by_where_its_carriers_lie": {"on or beside the defect": 6}, "sites_where_it_is_the_lowest_of_the_charges_tried_somewhere_in_the_gap": 2, "sites_by_unpaired_electrons": {"1": 6}, "sites_by_element_with_most_spin": {"Ti": 6}, "spin_on_the_added_F_where_the_state_has_unpaired_electrons": {"mean": 0.02, "standard_deviation": 0.0, "sites": 6}, "bonds_of_the_added_F": {"Ti": {"mean_number": 2.0, "mean_length_angstrom": 2.0}}, "formation_energy_in_hse06_ev": {"mean": -0.49, "standard_deviation": 0.32, "sites": 6}, "formation_energy_in_r2scan_ev": {"mean": -0.36, "standard_deviation": 0.21, "sites": 6}}, {"charge": "−1", "sites_by_where_its_carriers_lie": {"some trapped elsewhere in the film": 4, "on or beside the defect": 2}, "sites_where_it_is_the_lowest_of_the_charges_tried_somewhere_in_the_gap": 6, "sites_by_unpaired_electrons": {"2": 6}, "sites_by_element_with_most_spin": {"Ti": 6}, "the_guests_spin_and_bonds_are_of": "the 2 of these sites with no carrier elsewhere", "spin_on_the_added_F_where_the_state_has_unpaired_electrons": {"mean": 0.03, "standard_deviation": 0.01, "sites": 2}, "bonds_of_the_added_F": {"Ti": {"mean_number": 2.0, "mean_length_angstrom": 1.97}}, "formation_energy_in_hse06_ev": {"mean": 3.1, "standard_deviation": 0.22, "sites": 6}, "formation_energy_in_r2scan_ev": {"mean": 2.53, "standard_deviation": 0.28, "sites": 6}}], "film": {"cells": 6, "atoms_in_a_cell": {"O": 72, "Ti": 36}, "atoms_of_all_its_cells_by_number_of_bonds_in_r2scan": {"O": {"2": 92, "3": 292, "4": 48}, "Ti": {"4": 3, "5": 57, "6": 137, "7": 19}}, "density_in_r2scan_rvv10_g_per_cm3": 3.85, "static_dielectric_constant_in_r2scan": 33.0, "electronic_dielectric_constant_in_r2scan": 5.6, "gap_in_hse06_ev": 4.24, "gap_in_r2scan_ev": 2.98, "cells_found_to_trap_one_hole_stably_with_nothing_added_in_hse06": "6 of 6", "level_of_that_hole_above_valence_edge_in_hse06_ev": {"mean": 1.12, "standard_deviation": 0.08, "sites": 6}, "cells_found_to_trap_one_electron_stably_with_nothing_added_in_hse06": "6 of 6", "level_of_that_electron_above_valence_edge_in_hse06_ev": {"mean": 3.54, "standard_deviation": 0.08, "sites": 6}}, "run_times": ["a batch of r²SCAN relaxations in our DFT code, 73 runs (108 atoms): 12 to 788 s each on 16 vCPUs (AMD EPYC, Intel Xeon).", "a batch of HSE06 relaxations in our DFT code, 36 runs (2 to 108 atoms): 12 to 1,116 s each on 16 vCPUs (AMD EPYC, Intel Xeon).", "a batch of HSE06 single points in our DFT code, 6 runs (108 atoms): 36 to 141 s each on 16 vCPUs (AMD EPYC)."]}